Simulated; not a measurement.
{"material": "amorphous Si₈₀La₂₀ oxynitride with 21% N", "family": "silicate glasses and oxynitrides", "design": {"base": "Si", "second": "La", "second_percent": 20, "third": null, "third_percent": 0, "fourth": null, "fourth_percent": 0, "nitrogen": 21}, "nominal_atomic_percent": {"La": 7.35, "N": 13.28, "O": 49.95, "Si": 29.42}, "method": "One cell of this glass, which learned potentials quenched from the melt and DFT then relaxed. One cell's values scatter about the glass's. Springs kept the hot anions from pairing. So fast a quench leaves more disorder than a real glass has, and the composition may really crystallise or unmix. VASP then calculated the cells in r²SCAN+rVV10 at one k-point, without spin. A cell counts as relaxed if no force is over 0.15 eV/Å. A learned potential proposes how the ions follow a strain or a field, and directions in which it slides are pinned. That can leave one cell's modulus a fifth too high. The moduli are Voigt's averages, an upper bound. Neighbours are counted within 1.32 times the cation's usual distance to its three nearest anions, and their means are over the cations. The mean bond length averages each kind of bond's median. The formation energy is from the elements' crystals and molecules, whose runs had their own cutoff and k-meshes, with no correction. ε∞ and the Born charges are plain r²SCAN's. The spectrum is VASP's r²SCAN+U, with a U of 3 eV on La's 4f shell, in Dudarev's form. It is of independent electrons on a 2×2×2 mesh, with the empty bands raised by HSE06's shift from r²SCAN+U's levels. Tauc's line is fitted where α is 30,000 to 200,000 per cm, and no gap is given where it ends well below the cells' lowest transitions. The index is at 633 nm, from ε∞ in a finite field, with that spectrum's dispersion.", "check_against_measurements": {"summary": "Against measurements on dense films and bulk glasses of oxides and oxynitrides, this method's mean error, and its root-mean-square error in a change, were: density 1% low and 5% (45 cases); Young's modulus 18% low and 21% (29 cases); index 1% high and 3% (34 cases); dielectric constant κ 3% low and 37% (76 cases); Tauc gap 13% low and 23% (31 cases, and 1 with no value). Over amorphous materials of all sorts, they were 1% high and 2% for 50 bond lengths, and 1% high and 13% for 53 coordination numbers. No formation energy or thermal conductivity was compared. Those cases had no U on La, so the Tauc gap and the index with it haven't been compared with measurements.", "properties": {"density": {"bar": "met", "least_change_taken_as_resolved": "12%"}, "Young's modulus": {"bar": "missed, with an error in a change of 21% (23% among films), against a bar of 11% and 64% for predicting no change", "least_change_taken_as_resolved": "26%"}, "refractive index": {"bar": "missed, with an error in a change of 4.1% among films, against a bar of 3.5% and 19% for predicting no change", "least_change_taken_as_resolved": "7%"}, "dielectric constant κ": {"bar": "missed, with an error in a change of 37% (45% among films), against a bar of 15% and 90% for predicting no change", "least_change_taken_as_resolved": "57%"}, "Tauc gap": {"bar": "missed, with an error in a change of 23%, against a bar of 9% and 39% for predicting no change", "least_change_taken_as_resolved": "26%"}, "mean bond length": {"bar": "missed, with an error in a change of 2.7% among films, against a bar of 2% and 22% for predicting no change", "least_change_taken_as_resolved": "4%"}, "mean coordination number": {"bar": "missed, with an error in a change of 13% (15% among films), against a bar of 10% and 69% for predicting no change", "least_change_taken_as_resolved": "17%"}}}, "atoms_in_the_cell": {"La": 8, "N": 14, "O": 51, "Si": 30}, "density_g_per_cm3": 3.311, "youngs_modulus_gpa": 90.27, "mean_coordination": 4.526, "mean_bond_length_angstrom": 1.918, "formation_energy_ev_per_atom": -2.662, "static_dielectric_constant": 7.81, "refractive_index": 1.705, "tauc_gap_ev": 5.07, "bulk_modulus_gpa": 61.352, "shear_modulus_gpa": 35.971, "electronic_dielectric_constant": 2.847, "hse06_gap_between_levels_at_gamma_ev": 4.814, "failures": [], "structure_from_the_learned_potential": {"cubic_cell_side_angstrom": 11.45, "positions_angstrom": {"La": [[9.517, 1.0, 3.418], [7.313, 7.427, 1.607], [6.443, 8.425, 8.867], [6.427, 6.769, 5.515], [6.351, 1.822, 9.117], [6.116, 3.537, 2.901], [4.449, 5.432, 9.519], [4.454, 11.375, 1.043]], "N": [[0.1, 0.654, 5.052], [4.726, 7.195, 7.719], [7.029, 4.957, 9.724], [7.18, 2.635, 11.219], [3.414, 10.818, 7.961], [10.886, 5.433, 2.061], [8.801, 0.453, 0.942], [1.925, 0.733, 2.946], [0.902, 7.588, 1.134], [3.675, 7.678, 1.465], [3.408, 3.517, 10.853], [4.325, 0.864, 10.259], [11.283, 5.863, 10.744], [4.158, 9.604, 10.597]], "O": [[2.784, 11.289, 5.432], [6.16, 1.152, 1.688], [9.004, 3.232, 5.818], [1.892, 0.429, 0.363], [8.158, 2.559, 2.351], [10.126, 1.331, 7.329], [9.638, 7.09, 0.998], [2.683, 6.776, 5.893], [4.079, 9.1, 5.953], [10.667, 7.845, 3.446], [10.225, 3.671, 3.849], [9.649, 5.491, 8.546], [7.596, 4.797, 4.229], [5.697, 6.629, 3.083], [9.799, 5.841, 5.072], [2.534, 6.563, 10.325], [9.886, 8.18, 6.011], [7.44, 5.56, 7.121], [0.519, 10.721, 7.343], [2.322, 2.37, 4.664], [7.646, 0.415, 4.442], [5.61, 7.291, 10.965], [11.095, 7.974, 9.063], [5.396, 0.003, 6.008], [3.406, 5.719, 3.564], [1.957, 7.823, 3.599], [5.957, 10.721, 8.887], [11.159, 10.983, 1.571], [5.865, 2.352, 4.82], [1.908, 5.115, 0.989], [5.769, 9.263, 1.218], [7.125, 5.164, 1.086], [9.554, 10.661, 6.067], [2.192, 9.858, 1.923], [3.375, 2.99, 2.121], [7.44, 1.392, 6.848], [4.477, 5.08, 1.316], [4.338, 2.937, 8.573], [0.856, 3.203, 2.581], [0.967, 5.362, 4.259], [8.956, 7.542, 9.972], [8.444, 3.217, 8.305], [7.413, 8.772, 6.622], [9.958, 9.866, 10.868], [9.206, 4.396, 11.36], [2.118, 8.571, 7.692], [1.392, 10.479, 9.671], [9.101, 9.59, 8.343], [1.877, 1.697, 9.481], [11.06, 0.738, 10.659], [8.139, 7.643, 3.994]], "Si": [[10.877, 0.115, 6.473], [9.597, 7.393, 4.628], [1.182, 0.51, 10.316], [9.057, 4.433, 4.744], [0.068, 4.444, 3.239], [1.31, 11.208, 1.733], [1.827, 10.112, 8.132], [3.193, 4.122, 0.875], [1.399, 6.313, 11.393], [3.418, 7.885, 6.919], [9.845, 8.904, 9.6], [7.618, 1.642, 1.064], [2.177, 2.417, 3.044], [8.094, 4.873, 8.423], [10.961, 7.153, 2.026], [10.331, 6.569, 9.506], [1.713, 0.79, 4.711], [10.132, 11.293, 0.231], [8.932, 9.308, 6.706], [4.302, 6.343, 2.343], [4.395, 10.809, 9.429], [8.83, 2.256, 7.058], [4.715, 8.459, 0.22], [10.171, 5.465, 0.532], [2.202, 6.423, 4.404], [6.54, 1.038, 5.423], [7.537, 4.286, 11.215], [2.182, 8.245, 2.033], [3.432, 2.26, 9.768], [4.005, 10.705, 6.33]]}}, "structure_relaxed_by_dft": {"cubic_cell_side_angstrom": 11.415, "positions_angstrom": {"La": [[9.487, 0.951, 3.441], [7.307, 7.432, 1.625], [6.417, 8.437, 8.857], [6.396, 6.767, 5.508], [6.321, 1.843, 9.093], [6.104, 3.528, 2.885], [4.442, 5.404, 9.46], [4.447, 11.342, 1.083]], "N": [[0.1, 0.705, 5.053], [4.741, 7.18, 7.694], [6.985, 4.92, 9.683], [7.164, 2.619, 11.198], [3.403, 10.775, 7.945], [10.844, 5.428, 2.05], [8.721, 0.375, 0.946], [1.912, 0.737, 2.944], [0.897, 7.589, 1.126], [3.669, 7.65, 1.465], [3.37, 3.53, 10.789], [4.292, 0.88, 10.242], [11.257, 5.853, 10.691], [4.14, 9.581, 10.567]], "O": [[2.778, 11.261, 5.409], [6.126, 1.175, 1.712], [8.989, 3.181, 5.793], [1.873, 0.455, 0.363], [8.164, 2.534, 2.351], [10.095, 1.3, 7.356], [9.603, 7.083, 0.981], [2.685, 6.726, 5.887], [4.048, 9.059, 5.919], [10.64, 7.834, 3.445], [10.194, 3.652, 3.831], [9.604, 5.482, 8.491], [7.571, 4.77, 4.214], [5.687, 6.596, 3.088], [9.772, 5.814, 5.081], [2.552, 6.565, 10.304], [9.871, 8.161, 6.017], [7.402, 5.488, 7.064], [0.519, 10.662, 7.314], [2.338, 2.392, 4.639], [7.592, 0.352, 4.41], [5.612, 7.28, 10.924], [11.074, 7.952, 8.999], [5.383, 11.381, 5.989], [3.397, 5.679, 3.549], [1.962, 7.795, 3.6], [5.954, 10.727, 8.887], [11.121, 10.939, 1.577], [5.839, 2.322, 4.804], [1.901, 5.12, 0.998], [5.747, 9.247, 1.23], [7.122, 5.165, 1.079], [9.527, 10.649, 6.006], [2.195, 9.835, 1.923], [3.371, 2.977, 2.087], [7.419, 1.362, 6.826], [4.476, 5.06, 1.3], [4.303, 2.917, 8.513], [0.851, 3.192, 2.544], [0.96, 5.331, 4.252], [8.924, 7.533, 9.909], [8.421, 3.194, 8.288], [7.392, 8.758, 6.609], [9.951, 9.817, 10.837], [9.183, 4.39, 11.279], [2.112, 8.522, 7.686], [1.362, 10.443, 9.655], [9.101, 9.614, 8.306], [1.844, 1.694, 9.424], [10.995, 0.752, 10.641], [8.121, 7.632, 4.002]], "Si": [[10.856, 0.12, 6.46], [9.581, 7.368, 4.633], [1.152, 0.52, 10.284], [9.031, 4.404, 4.737], [0.064, 4.429, 3.216], [1.308, 11.179, 1.73], [1.819, 10.064, 8.124], [3.179, 4.122, 0.854], [1.395, 6.319, 11.355], [3.41, 7.848, 6.901], [9.834, 8.887, 9.547], [7.599, 1.621, 1.073], [2.174, 2.418, 3.019], [8.059, 4.848, 8.388], [10.924, 7.148, 2.015], [10.306, 6.547, 9.453], [1.714, 0.817, 4.71], [10.084, 11.241, 0.241], [8.909, 9.304, 6.677], [4.294, 6.32, 2.336], [4.379, 10.795, 9.418], [8.808, 2.227, 7.048], [4.697, 8.435, 0.219], [10.143, 5.449, 0.515], [2.195, 6.387, 4.396], [6.518, 1.006, 5.406], [7.516, 4.273, 11.177], [2.182, 8.219, 2.033], [3.397, 2.26, 9.728], [3.982, 10.662, 6.317]]}}, "run_times": ["melt and quench on the learned potential PET-MAD-S 1.6 (with VASP's single points, to correct its pressure), 6 runs (98 to 103 atoms): 4,697 to 6,264 s each on 4 vCPUs (AMD EPYC).", "r²SCAN+rVV10 relaxation in VASP, 6 runs (98 to 103 atoms): 510 to 1,306 s each on 16 vCPUs (AMD EPYC, Intel Xeon).", "r²SCAN response to a field in VASP, 4 runs (98 to 103 atoms): 1,333 to 2,657 s each on 16 vCPUs (AMD EPYC, Intel Xeon).", "r²SCAN+rVV10 force constants in VASP, 4 runs (98 to 103 atoms): 498 to 912 s each on 16 vCPUs (AMD EPYC, Intel Xeon).", "r²SCAN+rVV10 elastic constants in VASP, 6 runs (98 to 103 atoms): 1,096 to 2,162 s each on 16 vCPUs (AMD EPYC, Intel Xeon).", "HSE06 levels in VASP, 4 runs (98 to 103 atoms): 165 to 365 s each on 16 vCPUs (AMD EPYC, Intel Xeon).", "r²SCAN response to a field in VASP (again, by damped steps, as the Born charges had missed their sum rule), 2 runs (98 atoms): 2,327 to 2,802 s each on 16 vCPUs (AMD EPYC, Intel Xeon).", "r²SCAN+U levels in VASP, 4 runs (98 to 103 atoms): 144 to 208 s each on 4 vCPUs (AMD EPYC, Intel Xeon).", "r²SCAN+U optical spectrum in VASP, 4 runs (98 to 103 atoms): 715 to 1,068 s each on 16 vCPUs (AMD EPYC, Intel Xeon)."]}